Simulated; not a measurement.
{"formula": "C13H8Br2O", "space_group": "Ccc2", "property": "refractive index and optical absorption", "method": {"name": "r²SCAN+rVV10 by independent particles, moved to HSE06's gap, without excitons, local fields, phonons or spin–orbit coupling", "program": "dft", "known_error": "In our tests on three crystals of molecules or rare-gas atoms the refractive index was 6 to 9% too high, partly because their relaxed cells are denser than the measured ones."}, "notes": ["Local fields, which are strong in a molecule or a molecular ion, would lower the index most along its bonds, and can halve the birefringence, though they hardly changed a carbonate's.", "The onsets rest on HSE06's gap, which is too narrow in such crystals, and leave out excitons, which lower a real edge and so take back much of that error, or reverse it. In our two tests, that gap lay 0.3 and 0.4 eV above the measured edge of absorption.", "Coordinates of k are in the reciprocal axes of the conventional cell.", "The remaining notes are on the crystal's structure and ground state.", "In a crystal of molecules, the gap in r²SCAN+rVV10 was typically 35 to 45% narrower than by G₀W₀ in our tests."], "values": {"refractive_index_at_long_wavelengths": 1.88, "electronic_permittivity": 3.53, "refractive_index_at_589_nm": 1.95, "refractive_index_at_589_nm_by_polarisation": {"along a": 1.63, "along b": 2.2, "along c": 1.98}, "birefringence_at_long_wavelengths": 0.482, "birefringence_at_589_nm": 0.577, "abbe_number": 15, "onset_of_direct_absorption_at_1_per_μm_eV": 3.86, "onset_above_band_gap_eV": 0.07, "onset_of_direct_absorption_at_10_per_μm_eV": 3.9, "direct_absorption_at_589_nm_per_μm": 0, "efficiency_of_an_ideal_solar_cell_0.5_μm_thick_by_direct_absorption_percent": 0.2}, "structure": {"cell": {"a": 7.034, "b": 26.557, "c": 5.964}, "sites": [["C", "4c", 0.25, 0.25, 0], ["C", "8d", 0.1663, 0.1486, 0.4367], ["C", "8d", 0.1762, 0.1956, 0.3367], ["C", "8d", 0.1778, 0.3413, 0.0099], ["C", "8d", 0.1859, 0.3885, 0.1079], ["C", "8d", 0.2354, 0.1071, 0.3213], ["C", "8d", 0.2464, 0.2987, 0.1226], ["H", "8d", 0.1049, 0.1444, 0.602], ["H", "8d", 0.1184, 0.3367, 0.8434], ["H", "8d", 0.1199, 0.2276, 0.4266], ["H", "8d", 0.1324, 0.4214, 0.0206], ["O", "4c", 0.25, 0.25, 0.7941], ["Br", "8d", 0.2213, 0.0433, 0.4631]], "relaxed_in": "r²SCAN+rVV10", "starting_structure": "a measured one from the Crystallography Open Database"}, "ground_state": {"method": "r²SCAN+rVV10", "program": "dft", "energy_above_hull_meV_per_atom": 218, "magnetic_order": "none"}, "notes_on_the_results": {"notes": ["Every transition is moved up by 0.79 eV, which makes the least direct gap 3.84 eV, as in HSE06. The band gap in HSE06 is 3.79 eV, and without phonons nothing is absorbed between the two.", "The transition across r²SCAN+rVV10's least direct gap, at a point near k = (0, 0.33, 0), is forbidden or nearly so: its Kane energy 2|p|²/m is under 0.01 eV. The first transition at that point whose mean Kane energy is 1 eV or more lies 0.28 eV higher. But absorption is strong just above that gap, so the transition across the least direct gap doesn't describe the edge.", "Some polarisation reaches 1 per μm at 3.84 eV, and at 4.03 eV all of them do, a spread of 0.19 eV. By axis, it is first reached at 4.03 eV along a, 3.84 eV along b and 3.87 eV along c.", "Up to 11 eV, the mean ε₂, smoothed by 0.1 eV, has peaks of 4.9 at 4.1 eV, 5.6 at 6.1 eV, 2.1 at 7.4 eV and 3.1 at 9.5 eV."]}, "run_times": {"this_property": ["HSE06 single point with band energies (48 atoms, 20 k-points, bands at 5 k-points): 33 s on 32 vCPUs (AMD EPYC).", "r²SCAN+rVV10 single point with independent-particle optics (48 atoms, 32 k-points, 207 bands, k·p interpolation between the k-points): 31 s on 16 vCPUs (AMD EPYC).", "r²SCAN+rVV10 single point with independent-particle optics (48 atoms, 32 k-points, 1 k-point for the optics, 71 empty bands): 29 s on 16 vCPUs (AMD EPYC).", "Together these used 34 vCPU-minutes."]}}